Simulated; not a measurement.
{"formula": "IrP4", "space_group": "P2_1/c", "property": "plasma frequency and Fermi velocity", "method": {"name": "r²SCAN", "program": "The DFT code and BoltzTraP2 26.3.1", "known_error": "In our tests on 28 metals, its plasma frequencies missed the measured ones by 13% in the median and were mostly too high, most of all in the magnets Fe and FeSn, at 1.7 and 2.6 times the measured."}, "notes": ["BoltzTraP2 interpolated the bands from 390 irreducible k-points. The sums over the Fermi surface are at 300 K, without spin–orbit coupling. The plasma frequency is Drude's, unscreened. All electrons are taken to have one mean free path λ, which isn't calculated. Correlations that make electrons heavier are left out."], "values": {"plasma_frequency_eV": 3.62, "rms_fermi_velocity_1e5_m_per_s": 7.45, "resistivity_times_mean_free_path_1e-16_ohm_m2": 29.9, "lowest_plasma_frequency_eV": 1.4, "highest_plasma_frequency_eV": 4.37, "resistivity_times_mean_free_path_along_best_axis_1e-16_ohm_m2": 21.3, "resistivity_times_mean_free_path_along_worst_axis_1e-16_ohm_m2": 125}, "structure": {"cell": {"a": 4.864, "b": 4.815, "c": 6.808, "beta": 101.37}, "sites": [["Ir", "2a", 0, 0, 0], ["P", "4e", 0.2269, 0.183, 0.7494], ["P", "4e", 0.373, 0.6567, 0.0771]], "relaxed_in": "r²SCAN", "starting_structure": "a calculated one from the Alexandria database"}, "ground_state": {"method": "r²SCAN", "program": "dft", "energy_above_hull_meV_per_atom": 103, "magnetic_order": "none"}, "notes_on_the_results": {"notes": ["The plasma frequency is 4.37 eV along b, 4.28 at 5° from a and 1.40 at 5° from the normal to the ab plane, with a root mean square of 3.62. On their own k-mesh, these sums have 0.14 states per eV and atom at the Fermi level.", "The resistivity times λ is 21.3 × 10⁻¹⁶ Ω m² along b, 21.9 at 3° from a and 125 at 3° from the normal to the ab plane, with a harmonic mean of 29.9."]}, "run_times": {"this_property": ["r²SCAN single point with band energies, 3 runs (10 atoms, 280 k-points): from 9 s (bands at 390 k-points) to 15 s (bands at 140 k-points) on 16 vCPUs, summing to 33 s.", "BoltzTraP2, band interpolation and Boltzmann transport, 2 runs (10 atoms, 2 bands): 3 s (390 irreducible k-points) and 5 s (140 irreducible k-points) on 4 vCPUs (Intel Xeon).", "Together these used 9.3 vCPU-minutes."]}}